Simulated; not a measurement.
{"step": "Hf(HN(CH3)2)(N(CH3)2)CpN* → Hf(N(CH3)2)CpN* + HN(CH3)2*", "abbreviations": {"Cp": "cyclopentadienyl, C5H5"}, "face": "HfN(100)", "about": "Part of a network of reactions for the thermal atomic layer deposition of HfN on itself. The slab was cut from the crystal at rev-vdW-DF2's lattice (a = 4.529 Å), and is 6.9 Å thick, with its lowest 50% of atoms held and Hf and N outermost. In rev-vdW-DF2 it had the lowest surface energy of 6 endings with the film's own formula, of 6 low-index faces that aren't polar, each in its smallest cell. In rev-vdW-DF2's tests of this slab with Cl, CO and an adatom, a finer k-mesh than the energies' moved an energy of adsorption by up to 0.02 eV (1.1%), a wider cell (where the site was the same) by 0.01 eV (0.6%), and more held layers by 0.07 eV (3.0%), where the percentages are of those energies' mean size. Its low work function can bring the program's warning of density in the vacuum, but 7.5 Å more vacuum moved the energies of NH₃, NH₂ and Br by at most 0.001 eV (0.1% of their binding). Vibrations are taken on a rigid slab, so by the reduced mass the stretch of a bond to one of its N, other than H's, can be a quarter or more too low.", "method": "Plane-wave PAW DFT in our DFT code. rev-vdW-DF2 made the structures and vibrations, from starts that learned potentials proposed, and r²SCAN+rVV10, optB88-vdW and RPBE are single points on those structures. optB88-vdW is close kin to rev-vdW-DF2, so their agreement shows little, and RPBE has no dispersion, so it binds large fragments too weakly. A star marks what is adsorbed. Each fragment is alone in its cell on a clean face, where a film that grows is crowded and rough. Energies are electronic, with no zero-point energy unless they say so. The slab is Hf60N60, with its lowest 60 atoms held, in a cell of 1.54 nm² by 27.5 Å, with a dipole correction. Its k-mesh is 2×2 shifted for structures and 3×3 shifted for energies, which are extrapolated from a Gaussian smearing of 0.2 eV. Each energy had a search for lower electronic states. rev-vdW-DF2's also tested for a magnet, and the other methods have spin only where it found one. Wavenumbers are with the slab held still, so by the reduced mass the stretch of a bond to one of its atoms is too low, by up to about half where that atom is much the lighter. Reactants and products are each at their lowest found, and apart, from runs that aren't among those timed here. Atoms count as bonded within 1.22 times the sum of their covalent radii plus 0.1 Å, and hollows of different stacking aren't told apart.", "search": "The learned potential PET-MAD began 18 scans and 40 guesses with the bonds half made, and refined the lowest, which it also tried at 24 other places. Another learned potential climbed from 32 copies of the lowest tops. A second search began from a low pose of Hf(HN(CH3)2)(N(CH3)2)CpN* that DFT had relaxed, and DFT also tried pulling that apart. DFT tried 2 of the lowest paths, and a lower one may exist. Moves between sites and conformers are taken to be faster than the step. One calculator jumped between all these structures, which is the likely cause of any warning on its trajectory's energy.", "known_errors": ["Against 15 barriers of small molecules on Ru, Rh, Ir and NiAl, derived from measurements (three are those of functionals that match molecular beams, one of them RPBE), the mean absolute error was 0.41 eV (46% of the mean size) in rev-vdW-DF2, 0.50 (55%) in r²SCAN+rVV10, 0.35 (39%) in optB88-vdW and 0.16 (18%) in RPBE. On average rev-vdW-DF2 put the 7 from the gas 0.56 eV (77%) too low, the 5 splittings on the surface 0.29 eV (31%) too low and the 3 recombinations 0.28 eV (22%) too high. In rev-vdW-DF2, 29 differences between them of over 0.2 eV (0.87 on average) were 58% off, and 86% had the right sign. So rev-vdW-DF2 missed our pass mark (0.2 eV and 25%, with differences under 50% off and 85% right in sign). RPBE met it. Trends between faces are barely tested. No measured case had a halogen, a precursor or a large ligand, or was on Mo or a silicide.", "In all 26 whole reactions that were checked against tabulated enthalpies (of metal halides, carbonyls and RuO₄), all four methods put the way from the gaseous precursor to the film too far uphill, by a mean 1.6 to 1.9 eV a molecule (47% to 57% of the mean size). Their spread doesn't show this error, and how it's shared among the steps is unknown.", "A random 162 steps were searched again on PET-MAD alone, about three times as hard and from another seed. In rev-vdW-DF2 its top was over 0.1 eV lower (about 14% of a typical barrier) in 24, and that much higher in 11. Only 10 of the lower ones were converged saddles that lead to the products, and those were at most 0.5 eV lower.", "As a test of the program alone, VASP made r²SCAN+rVV10 single points on the same structures for 1099 steps of smaller fragments without spin. Its barriers differed from our DFT code's by a mean 0.004 eV (0.6% of their mean size), and by at most 0.03."], "outcome": "On the lowest proposed path DFT found no saddle, and its start relaxed straight to the products. The top is no stationary point: DFT relaxed it with its reacting coordinates held where PET-MAD's path was highest, and with springs on any other bond within the adsorbate that was about to part.", "top_above_the_reactants_eV": {"r²SCAN+rVV10": 1.22, "optB88-vdW": 0.81, "RPBE": 0.33}, "reaction_energy_eV": {"rev-vdW-DF2": -0.36, "r²SCAN+rVV10": 0.03, "optB88-vdW": -0.33, "RPBE": -0.67, "range": "0.70 eV, 201% of their mean size (0.39 eV without RPBE)", "signs": "too near zero to tell"}, "rates": {"about": "By transition-state theory, at kT/h over the highest in free energy of the top and the two sides, with no tunnelling, diffusion or count of equivalent paths. Where two fragments meet, a constant is per site, and is to be multiplied by both coverages. The adsorbate's atoms vibrate harmonically on a rigid slab, with imaginary modes and those under 50 cm⁻¹ raised to that, which understates the entropy of what is loosely bound.", "°C": [200, 300, 400], "forward": {"rev-vdW-DF2_zero_point_change_to_the_top_eV": 0.13, "rev-vdW-DF2_prefactor_over_the_top_at_300_°C_per_s": "2.9e+13", "log10_rate_constant_per_s": {"rev-vdW-DF2": [3.8, 5.5, 6.7], "r²SCAN+rVV10": [-0.9, 1.6, 3.4], "optB88-vdW": [3.4, 5.2, 6.4], "RPBE": [8.6, 9.4, 10.0], "range": [9.5, 7.8, 6.6], "range_without_RPBE": [4.7, 3.9, 3.3]}}, "backward": {"rev-vdW-DF2_zero_point_change_to_the_top_eV": 0.02, "rev-vdW-DF2_prefactor_over_the_top_at_300_°C_per_s": "1.1e+12", "log10_rate_constant_per_s": {"rev-vdW-DF2": [-0.3, 1.9, 3.4], "r²SCAN+rVV10": [-0.8, 1.4, 3.0], "optB88-vdW": [-0.3, 1.8, 3.4], "RPBE": [1.3, 3.1, 4.4], "range": [2.1, 1.7, 1.4], "range_without_RPBE": [0.5, 0.5, 0.4]}}}, "in_rev-vdW-DF2": {"apart": {"Hf(HN(CH3)2)(N(CH3)2)CpN*": "Hf to 4 Hf and 1 N; N to 1 Hf (×2); C to 1 Hf (×2); C to 2 Hf (×3)", "Hf(N(CH3)2)CpN*": "Hf to 4 Hf and 1 N; N to 1 Hf (×2)", "HN(CH3)2*": "N to 1 Hf"}, "along_the_path": {"top": {"eV_against_the_top_on_the_structures_mesh": 0.0, "parting_Hf1–N6_Å": 3.16, "bonded": "Hf to 4 Hf and 1 N; N to 1 Hf (×2)"}, "after": {"eV_against_the_top_on_the_structures_mesh": -0.38, "parting_Hf1–N6_Å": 5.07, "bonded": "Hf to 4 Hf and 1 N; N to 1 Hf (×2)"}}, "at_the_top": {"bonds_to_the_slab_Å": {"Hf1–N(s)": [2.27], "Hf1–Hf(s)": [3.05, 3.2, 3.56, 3.57], "N16–Hf(s)": [2.33], "N31–Hf(s)": [1.97]}, "own_bonds_Å": {"C2–N6": 1.47, "N6–C8": 1.47, "Hf1–N16": 2.24, "C12–N16": 1.47, "N16–C17": 1.47, "Hf1–C21": 2.75, "Hf1–C23": 2.62, "C21–C23": 1.41, "Hf1–C25": 2.5, "C23–C25": 1.43, "Hf1–C27": 2.54, "C25–C27": 1.42, "Hf1–C29": 2.7, "C21–C29": 1.42, "C27–C29": 1.44, "Hf1–N31": 1.9}, "bader_charge_e": -0.84, "bader_charges_e": {"Hf1": 2.03, "C2": 0.32, "N6": -0.95, "C8": 0.3, "C12": 0.3, "N16": -1.21, "C17": 0.3, "C21": -0.1, "C23": -0.14, "C25": -0.17, "C27": -0.22, "C29": -0.23, "N31": -1.45}, "work_function_eV": {"clean": 2.87, "with_it": 2.54}, "d_band_centre_of_the_bonded_atoms_when_clean_eV": 1.44, "largest_move_of_a_slab_atom_Å": 0.36, "wavenumbers_cm-1": "4 49 51 66 75 82 102 109 126 132 152 176 185 209 211 215 227 233 251 259 272 286 335 344 352 420 452 491 590 594 627 736 748 753 773 805 819 823 859 876 914 917 958 993 1000 1030 1035 1053 1061 1065 1103 1103 1109 1113 1157 1208 1218 1233 1333 1352 1361 1373 1390 1401 1406 1409 1417 1418 1427 1442 1448 1451 1456 1463 1468 2766 2775 2869 2870 2873 2893 2964 2974 2997 3022 3028 3034 3043 3057 3136 3149 3160 3355", "structure_Å": "Hf1 0.00 0.00 2.39; C2 1.63 1.30 5.52; H3 2.04 1.98 6.30; H4 1.55 0.30 5.96; H5 2.35 1.27 4.68; N6 0.34 1.76 4.99; H7 -0.36 1.67 5.74; C8 0.46 3.18 4.64; H9 0.99 3.76 5.41; H10 -0.53 3.62 4.49; H11 1.02 3.24 3.69; C12 -3.19 0.24 2.83; H13 -3.20 -0.80 2.48; H14 -4.13 0.73 2.50; H15 -3.20 0.25 3.94; N16 -2.02 0.96 2.30; C17 -2.12 2.34 2.78; H18 -1.24 2.92 2.46; H19 -3.05 2.82 2.40; H20 -2.18 2.38 3.88; C21 -1.09 -2.08 3.83; H22 -2.15 -2.16 4.06; C23 -0.13 -1.39 4.61; H24 -0.34 -0.85 5.53; C25 1.14 -1.54 3.99; H26 2.10 -1.17 4.35; C27 0.96 -2.31 2.81; H28 1.77 -2.77 2.22; C29 -0.43 -2.64 2.71; H30 -0.87 -3.42 2.07; N31 1.21 1.45 2.16; Hf(s) -1.91 0.86 -0.03; Hf(s) 1.31 1.69 0.21; Hf(s) -1.11 -2.30 -0.10; Hf(s) 2.04 -1.51 -0.10; N(s) 0.06 -0.32 0.14"}}, "notes": ["Whatever has over nine atoms other than H is in a wider cell than the rest. Each energy is taken against its own cell's clean slab."], "run_times": ["a search for a fragment's poses with the learned potential PET-MAD (151 atoms): 1,547 s on 16 vCPUs (AMD EPYC).", "a search for a step's saddles with the learned potential PET-MAD, 2 runs (151 atoms): 1,850 to 5,413 s each on 16 vCPUs (AMD EPYC, Intel Xeon).", "rev-vdW-DF2 search for a saddle and its ends in our DFT code, with the learned potential PET-MAD choosing the steps, 4 runs (151 atoms): 2,205 to 13,562 s each on 16 vCPUs (AMD EPYC, Intel Xeon).", "rev-vdW-DF2 relaxation of a slab in our DFT code (120 atoms): 125 s on 16 vCPUs (AMD EPYC).", "a run of our DFT code that needed more memory, 2 runs (120 to 151 atoms): 321 to 345 s each on 16 vCPUs (AMD EPYC).", "rev-vdW-DF2 single point on a slab in our DFT code, with a search for lower electronic states, 2 runs (120 to 151 atoms): 827 to 1,102 s each on 32 vCPUs (Intel Xeon).", "r²SCAN+rVV10 single point on a slab in our DFT code, with a search for lower electronic states, 2 runs (120 to 151 atoms): 994 to 1,071 s each on 16 vCPUs (Intel Xeon).", "optB88-vdW single point on a slab in our DFT code, with a search for lower electronic states, 2 runs (120 to 151 atoms): 323 to 406 s each on 16 vCPUs (Intel Xeon).", "RPBE single point on a slab in our DFT code, with a search for lower electronic states, 2 runs (120 to 151 atoms): 226 to 350 s each on 16 vCPUs (Intel Xeon).", "rev-vdW-DF2 single point on a slab in our DFT code, with a search for lower electronic states (120 atoms): 122 s on 16 vCPUs (AMD EPYC).", "searches for saddles and their ends with a learned potential, and not DFT (151 atoms): 26 s on one shared H100.", "rev-vdW-DF2 force constants of an adsorbate by finite differences in our DFT code, 6 runs (151 atoms): 1,254 to 2,030 s each on 16 vCPUs (AMD EPYC)."]}